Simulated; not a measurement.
{"formula": "Mo2Se3S", "space_group": "P3m1", "property": "point defect", "of": {"defect": "F on S's site"}, "method": {"name": "HSE06 supercell at one k-point, with the atoms held where r²SCAN+rVV10 left them after a search in PBEsol, and corrected for its size", "program": "VASP 6.6.1, with our DFT code for the band gap and the permittivities, and pydefect 0.10.1 for the correction", "known_error": "Twenty donors' levels were 0.13 eV from measured ones on average, but the eight deeper than 0.1 eV were 0.3 off and the worst 1.2."}, "notes": ["Charges from +1 to −1 were calculated, in a supercell of 54 atoms whose images lie 9.8 Å apart. There, at one mean-value k-point, away from Γ, VASP relaxed eight defect structures with PBEsol, and then, with r²SCAN+rVV10, the best at each charge that the defect held. A relaxation stops, often at its first step in the second functional, once it is predicted to gain under 4 meV more in the first or 8 meV in the second, and that gain is counted. One that runs out of steps may have up to 50 meV left. The size correction (after Kumagai and Oba) uses a static permittivity of 6.6 to 16.1 by axis.", "Only the nearest neighbours are listed, so longer bonds may be left out."], "caution": "The crystal's structure or ground state is in some doubt; see the notes after the results.", "values": {"host_band_gap_eV": 1.22, "stable_charges": [1, 0], "transition_levels": [{"charges": "+1/0", "above_valence_band_eV": 0.39, "below_conduction_band_eV": 0.83}]}, "structure": {"cell": {"a": 3.271, "c": 12.923}, "sites": [["Mo", "1a", 0, 0, 0], ["Mo", "1b", "1/3", "2/3", 0.4902], ["Se", "1a", 0, 0, 0.361], ["Se", "1a", 0, 0, 0.6193], ["Se", "1b", "1/3", "2/3", 0.8699], ["S", "1b", "1/3", "2/3", 0.117]], "relaxed_in": "r²SCAN+rVV10", "starting_structure": "a calculated one from the Open Quantum Materials Database"}, "ground_state": {"method": "r²SCAN+rVV10", "program": "our DFT code", "energy_above_hull_meV_per_atom": 7, "magnetic_order": "none"}, "notes_on_the_results": {"notes": ["VASP then ran HSE06 on four of the defect's structures and on the perfect cell, with the atoms held. Those are the states that were stable in r²SCAN or might become so, and the hybrid hasn't tested any other charge. The valence-band top is the perfect cell's highest level, moved by r²SCAN's step from its k-point to the true top, and the gap of 1.2 eV is HSE06's by our DFT code.", "As the Fermi level rises through the gap, the defect's charge goes from +1 to 0. (+1/0) lies 0.39 eV above the valence-band top and 0.83 eV below the conduction-band bottom. No negative state was found to be stable in the gap (though the crossing (0/−1) lies only 0.22 eV inside the conduction band).", "Counting from the valence-band top, the study from r²SCAN+rVV10's energies, in the same gap, has (+1/0) at 0.52 eV.", "At a charge of +1, it has 3 Mo at 2.25 Å, where S had 3 Mo at 2.42 Å, and lies 0.3 Å off the site. At a charge of 0, with one unpaired electron and 78% of the atoms' spin on one Mo, it has 2 Mo at 2.17 Å, where S had 3 Mo at 2.42 Å, and lies 0.4 Å off the site.", "The remaining notes are on the crystal's structure and ground state.", "At its size, the gap in r²SCAN+rVV10 is typically 20 to 40% too narrow, by our tests, and can be under half the real one."]}, "run_times": {"this_property": ["Our DFT code, r²SCAN single point, 2 runs (6 atoms): 4 s (98 k-points) and 7 s (432 k-points) on 4 vCPUs (AMD EPYC).", "Our DFT code, r²SCAN single point with band energies, 3 runs (6 atoms, 225 k-points): from 5 s (bands at 12 k-points) to 13 s (bands at 123 k-points) on 4 vCPUs (AMD EPYC), summing to 27 s.", "Our DFT code, HSE06 single point with band energies (6 atoms, 144 k-points, bands at 2 k-points): 42 s on 16 vCPUs (AMD EPYC).", "Our DFT code, HSE06 single point (6 atoms, 144 k-points): 31 s on 16 vCPUs (AMD EPYC).", "Our DFT code, r²SCAN DFPT Γ-point phonons, permittivity and Born charges with their ground state (6 atoms, 225 k-points, 225-point k-mesh for the density and further k-points of its own for the field's response): 28 s on 16 vCPUs (AMD EPYC).", "pydefect, finite-size charge corrections, 15 runs: 2 to 5 s each on 4 vCPUs (AMD EPYC), summing to 39 s.", "Its runs, timed or not, include those on the perfect crystal, and the semilocal search for the defect's structures."]}}